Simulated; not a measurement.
{"film": "IrSi", "face": "IrSi(011)", "precursor": "IrCl3", "co_reactants": ["Si2Cl6", "H2"], "about": "A calculated cycle of thermal atomic layer deposition (ALD), in growth on one face of the film itself, so it says nothing of nucleation on another material. Its values are calculated, and use a measurement only where they say so. The precursor and the process may never have been tried, and volatility wasn't calculated. * marks an adsorbed species, (g) a gas and (s) a solid. Formulas show which atoms are joined, and no multiple bonds.", "caveat": "In rev-vdW-DF2's tests of this slab with Cl, CO and an adatom, a finer k-mesh than the energies' moved an energy of adsorption by up to 0.03 eV (1.6%), and more held layers by 0.07 eV (4.1%), where the percentages are of those energies' mean size.", "series": ["Thermal ALD on IrSi(011) with Si2Cl6 and then H2, in which the metal's precursor changes", "Thermal ALD on IrSi(011) from IrCl3, in which the co-reactant changes", "Thermal ALD from IrCl3 and Si2Cl6 and then H2, in which the film or its face changes"], "conditions": "IrCl3 at 10 Pa for 2 s, then Si2Cl6 at 100 Pa for 10 s, then H2 at 100 Pa for 10 s, each followed by 5 s in vacuum. Single IrCl3 units are in equilibrium with larger molecules, which are taken to land as such units with no barrier.", "method": {"slab": "The slab was cut from the crystal at rev-vdW-DF2's lattice (a = 5.556, b = 3.295, c = 6.265 Å), and is 7.4 Å thick, with its lowest 50% of atoms held and Si outermost. In rev-vdW-DF2 it had the lowest surface energy, by only 1 to 3%, of 38 endings of 9 low-index faces that aren't polar, each in its smallest cell, at chemical potentials midway between those of the film's equilibria with its two neighbouring solids.", "dft": "Plane-wave PAW DFT in our DFT code. Each adsorbed fragment and each step was calculated alone on a slab about 11 to 14 Å wide. Learned potentials proposed poses and paths, and rev-vdW-DF2 gave the structures and the adsorbates' harmonic vibrations. r²SCAN+rVV10, optB88-vdW and RPBE are single points on those. optB88-vdW is close kin to rev-vdW-DF2, so their agreement shows little. RPBE has no dispersion, and can leave a molecule unbound on those structures, which acts as a false barrier to its landing, so its kinetics means little for bulky precursors.", "network": "The steps were listed by rule: the loss of each ligand, the scissions of small fragments, chosen transfers of H and of ligands, and the ways to volatile products. A step outside that list may be faster. A metal complex or silane that any of our cycles doses is taken only in the pose in which it lands, even where a step makes it on the face. Some have a form that is lower by 0.2 to about 2 eV, so such a step can be far too slow.", "rates": "Harmonic transition-state theory, on the adsorbates' own modes less a saddle's lowest, with those under 50 cm⁻¹ raised to that, and ideal gases with their full entropy. There's no tunnelling, and equivalent paths count once. Diffusion and a molecule's landing in its adsorbed state are assumed to have no barrier. An atom joins or leaves a solid, with no barrier, as a bare adatom. On a flat face a lone one usually lies well above the solid, so the last ligand may leave more easily at a real step or island. A metal atom can also do so with one of the face's O, as at a kink, and in a further run with one halogen. Either can give etching, which may or may not be real. Where DFT's layers of a compound film's own elements, or of Al or Zn, gather into islands, atoms also pass straight between those and the solids, which can speed etching as well as growth, though a step's values are a lone adatom's. Other atoms first have to leave theirs.", "simulation": "Our own mean-field rate equations, with 15 sites a nm² and nothing fitted to measurements, ran from the clean face for up to 100 cycles. Residues can go on building up for thousands, so even a growth that isn't marked as still changing may later fall, or stop. By-products never return, one with a metal, Si or B but no C or H leaves no faster than its vapour pressure in that functional allows (where it isn't also a reactant, and the calculated solids and 100 Pa of O2 can make it up; RPBE's is often many powers of ten above the others', and can give false etching), and the face keeps its structure. In a cycle, residues stay on top and block the face, and a solid that their chemical potentials favour is only noted. The precursor was also run by itself, on the steps that all its cycles on this face share, and once more with its metal's carbides, nitrides, oxides and phosphides free to grow and one atomic layer of the film within reach. Any carbon of its own can also become graphite, with no barrier, in a third such run, and in no other. In those three its own O, and its N except on a nitride, are crowded as its other fragments are. No other solid has a surface of its own, so the model can miss the growth of an oxide that ends a real window. The cycles ended sooner only where they repeated exactly, or were very slow to integrate. Any others are marked as still changing if their deposit varied by over 5% plus 0.005 atoms a nm² in the last 30, unless they swing. A swing's mean can depend on the time steps. The metal and each calculated compound of the film's two elements can grow, with no barrier to nucleation or to mixing, though a bare metal atom reaches a compound only through its pure solid, and one atomic layer of the earlier film can react in each cycle, or in the whole of a reactant's run by itself. Many windows rest on that depth. Si or B that nothing takes up stays adsorbed, so its dose limits itself by assumption. Bare foreign adatoms that are under 1e-20 a site name no solid, unless the face also holds islands of them, or bare carbon chains.", "crowding": "A fragment's binding weakens as in DFT's layers of it, or of one with the same two or more atoms other than H, and steeply beyond the densest, which a small cell can make too sharp for a large ligand. Any other, and NH3, is raised by the layer's spreading pressure times its van der Waals footprint, and if it's volatile by at most its binding. Any attraction in DFT's layers is left out, unless single atoms gather into islands. A gas with a calculated vapour pressure counts as volatile above 1e-4 Pa, a sharp switch that can itself start or stop the growth. Only this cycle's own layers lend their curves, so another cycle on this face may crowd the same fragment differently. A molecule that may lie on top of the layer takes almost no room, so one that evaporates slowly can pile up past a layer. A metal complex's saddle is raised as its reactants are, and any other by the mean of its two sides. There are no hydrogen bonds between unlike species, so NH3 and H2O are hindered too much. In 5678 of our rev-vdW-DF2 calculations of a fragment or a saddle in a layer of another, made after this rule was chosen, the mean rise was 0.52 eV, and 0.80 eV by this rule, whose mean error was 0.50 eV (77% of the rises' mean size). 40% of those layers were of O, CO, Cl or F, and 75% on pure metals. A full layer can jam, since a step's products need their whole size in it, which can give a false lack of growth. Growth can be very sensitive to those sizes: making one residue 7% smaller cut one cycle's a hundredfold, and giving fragments that differ only in H their own sizes, in place of one, moved some onsets by over 200 K, in several functionals alike. The model also assumes that H crowds only H, that bare metal atoms crowd only each other, that a co-reactant's own O, N, halogen, Si, B, Al or Zn species crowd only each other (but for O beside a halide or oxide precursor), and that all the rest crowd each other. In DFT's layers those groups do crowd each other. The assumption stands in for a real layer's defects and for reactions on top of it, so the groups' amounts can add up to more than a real face holds. One further run has a single group."}, "checks_against_measurements": ["This model missed our pass mark against published processes (70% of each outcome right, and temperatures within 50 K, better than guessing their median and 75% in order). So did an earlier version, whose cases guided its changes. It ran at its own doses, on flat faces, and is fitted to no case, but wasn't built blind to any. Growth counted, self-limited or not, at any temperature that the paper tried, unless one foreign solid stayed favoured. The figures are rev-vdW-DF2's. Its new cases are too few for a pass. Of 6 processes that grew the metal, it grew it in 3, but all of those are just old cases with one more dose. In 6 that grew an oxide or a nitride, it grew no metal, but nothing else either. For 7 precursors, its temperatures of decomposition were a mean 219 K from the published ones (42% of the absolute temperature; +162 K with its sign), or 120 K (23%; +40 K) if their carbon can become graphite, against 85 K for guessing their median. Many of the published ones are only upper bounds, and one is disputed. On the old cases, which are no test of the changes, it grew the metal in 19 of the 24 that did (RPBE in 4, and rev-vdW-DF2 in 2 if every adsorbate crowds every other), and wrongly in 3 of the 11 that didn't. It was off by 78 K (16%; +58 K) in 18 lowest reported temperatures of growth, against 47 K for guessing, and by 267 K (50%; +255 K) in 8 of decomposition, or 126 K (24%; +37 K) with graphite, against 86 K. Temperatures outside 50 to 650 °C count as those ends, and without graphite 9 of the 15 precursors didn't decompose below 650 °C. Most of the processes that grew the metal burn the ligands of Ru, Rh or Ir, and none confirms the model's growth from a chloride, or of a silicide or an aluminide.", "Against the tabulated enthalpies of 26 whole reactions of 12 precursors (halides, carbonyls and RuO₄), for each molecule of precursor, the mean absolute error was 1.57 eV (47% of the mean size) in rev-vdW-DF2, 1.59 (47%) in r²SCAN+rVV10, 1.94 (57%) in optB88-vdW and 1.76 (52%) in RPBE. Every one was too far uphill in every method, so the methods' spread doesn't show this error. VASP repeated three of them in all but RPBE, and was a further 0.05 to 0.36 eV uphill (2% to 13% of the error). In rev-vdW-DF2, 93 differences between them of over 0.3 eV (5.1 on average) were 15% off, and 95% had the right sign. So rev-vdW-DF2 missed our pass mark (0.5 eV and 15%). For 3 that burn two precursors' ligands, the mean absolute error was 5.53 eV (8.9% of the mean size) in rev-vdW-DF2, 4.46 (7.1%) in r²SCAN+rVV10, 5.67 (9.1%) in optB88-vdW and 4.88 (7.8%) in RPBE. So rev-vdW-DF2 missed our pass mark (the same).", "Against 15 barriers of small molecules on Ru, Rh, Ir and NiAl, derived from measurements (three are those of functionals that match molecular beams, one of them RPBE), the mean absolute error was 0.41 eV (46% of the mean size) in rev-vdW-DF2, 0.50 (55%) in r²SCAN+rVV10, 0.35 (39%) in optB88-vdW and 0.16 (18%) in RPBE. On average rev-vdW-DF2 put the 7 from the gas 0.56 eV (77%) too low, the 5 splittings on the surface 0.29 eV (31%) too low and the 3 recombinations 0.28 eV (22%) too high. In rev-vdW-DF2, 29 differences between them of over 0.2 eV (0.87 on average) were 58% off, and 86% had the right sign. So rev-vdW-DF2 missed our pass mark (0.2 eV and 25%, with differences under 50% off and 85% right in sign). RPBE met it. Trends between faces are barely tested. No measured case had a halogen, a precursor or a large ligand, or was on Mo or a silicide.", "Against 9 binding energies of H, O and small molecules on Ru, Rh and Ir, derived from measurements, the mean absolute error was 0.33 eV (29% of the mean size) in rev-vdW-DF2, 0.49 (43%) in r²SCAN+rVV10, 0.33 (29%) in optB88-vdW and 0.29 (25%) in RPBE. In rev-vdW-DF2, all of them were too strong. RPBE's error is mostly that of NH₃ and two alkanes, which it binds too weakly or not at all. In rev-vdW-DF2, 7 differences between them of over 0.2 eV (0.61 on average) were 25% off, and 100% had the right sign. So rev-vdW-DF2 missed our pass mark (0.2 eV and 25%, with differences under 50% off and 85% right in sign). Trends between faces are barely tested. No measured case had a halogen, a precursor or a large ligand, or was on Mo or a compound."], "this_network": {"fragments": 26, "steps": {"with a saddle": 25, "with no saddle on their lowest proposed path": 7, "with an estimated top": 3, "dropped, since a fragment of theirs falls apart by itself": 1}, "layers": 7}, "how_steps_are_given": "Each functional's list is the reaction energy and the barrier (electronic, in eV), and log10 of the rate constant per second at 200, 300 and 400 °C. All are for the bare face, and count from reactants that lie apart, so crowding changes them. A rate is the constant times each reactant's coverage, and a landing's is for one site at its dose's pressure. The bonds and the prefactor are rev-vdW-DF2's, and the prefactor goes with the electronic barrier at 300 °C. The lists of fastest steps rank only scissions, chosen transfers and desorption, and not additions or most other reverse steps, which may be faster.", "cycle": {"simulation": "rev-vdW-DF2's at 125 °C", "outcome": "self-limited growth, off the film's composition", "its last cycle's balance for each Ir atom, to two figures, without traces but with side reactions, which an endless supply of gas can make huge": "0.5 [IrCl3]2(g) + 1.5 H2(g) → Ir(s) + 3 HCl(g)", "route": "One closed route along that cycle's net flows, for one unit of Ir. Others run beside it, so its net reaction needn't be the balance. On balance this route takes up no Si2Cl6.", "net": {"reaction": "1/2 [IrCl3]2(g) + 3/2 H2(g) → Ir(s) + 3 HCl(g)", "electronic energy, and free energy at 200, 300 and 400 °C with each gas at 1 bar, in eV": {"rev-vdW-DF2": [-1.91, -2.6, -2.74, -2.89], "r²SCAN+rVV10": [-2.02, -2.71, -2.85, -2.99], "optB88-vdW": [-1.69, -2.38, -2.52, -2.66], "RPBE": [-1.82, -2.52, -2.66, -2.8]}, "agreement": "The functionals agree on the sign at 300 °C, where they differ by up to 0.33 eV, or 12% of its mean size.", "by_other_methods": {"about": "Enthalpy at 298 K, partly from measurement. The gases and the solid's free atoms are in each method, in Gaussians, with rev-vdW-DF2's vibrations. The atoms condense by their elements' measured enthalpies of sublimation (CRC Handbook, 2000), and a compound forms from its elements in rev-vdW-DF2. It has no spin–orbit coupling, whose lowering of a heavy atom would put deposition further downhill. No rate or simulation uses it. Against the tabulated enthalpies of 12 reductions of gaseous halides and oxides by H₂, the mean absolute error was 0.46 eV (20% of the mean size) in ωB97M-V, 0.55 (23%) in ωB97M(2) and 0.35 (15%) in CCSD(T). So ωB97M-V missed our pass mark (0.5 eV and 15%). On the 26 reactions by which the slabs' methods were checked, the mean absolute error was 0.72 eV (21% of the mean size) in ωB97M-V, 0.85 (25%) in ωB97M(2) and 0.32 (9.4%) in CCSD(T). On the 3 that burn ligands, the mean absolute error was 1.68 eV (2.7% of the mean size) in ωB97M-V, 1.68 (2.7%) in ωB97M(2) and 0.32 (2.1%) in CCSD(T) (on the 1 that gave a value). No scored case had Rh or Ir.", "enthalpy_at_25_°C_eV": {"ωB97M-V": -2.5, "ωB97M(2)": -1.93}}}, "doses": [{"dose": "IrCl3", "sum": "1/2 [IrCl3]2(g) + 3 H* → Ir(s) + 3 HCl(g)", "steps": [{"step": "[IrCl3]2(g) → 2 IrCl3*", "times": "1/2", "rev-vdW-DF2": [-6.7, 0.0, 3.5, 3.5, 3.4], "r²SCAN+rVV10": [-7.36, 0.0, 3.5, 3.5, 3.4], "optB88-vdW": [-6.68, 0.0, 3.5, 3.5, 3.4], "RPBE": [-4.69, 0.0, 3.5, 3.4, 2.8]}, {"step": "IrCl3* → IrCl2* + Cl*", "note": "Its lowest proposed path had no saddle. Any further barrier is the height of a pose on that path over the lowest one. In DFT further bonds parted beyond its top.", "rev-vdW-DF2": [-0.97, 0.0, 13.0, 13.1, 13.1], "r²SCAN+rVV10": [-1.05, 0.0, 13.0, 13.1, 13.1], "optB88-vdW": [-0.88, 0.0, 13.0, 13.1, 13.1], "RPBE": [-1.03, 0.0, 13.0, 13.1, 13.1], "log10_prefactor": 13.1}, {"step": "IrCl2* → IrCl* + Cl*", "rev-vdW-DF2": [-0.54, 0.02, 12.3, 12.4, 12.4], "r²SCAN+rVV10": [-0.59, 0.09, 11.6, 11.7, 11.9], "optB88-vdW": [-0.61, 0.0, 12.9, 12.8, 12.8], "RPBE": [-0.64, 0.0, 12.6, 12.5, 12.5], "bonds_at_the_saddle": "Ir–Cl 2.59 Å", "log10_prefactor": 12.5}, {"step": "IrCl* → Ir* + Cl*", "rev-vdW-DF2": [0.05, 0.32, 8.8, 9.4, 9.8], "r²SCAN+rVV10": [0.04, 0.36, 8.3, 9.0, 9.5], "optB88-vdW": [0.03, 0.34, 8.6, 9.3, 9.7], "RPBE": [-0.02, 0.36, 8.4, 9.1, 9.5], "bonds_at_the_saddle": "Ir–Cl 2.75 Å", "log10_prefactor": 12.2}, {"step": "Cl* + H* → HCl*", "times": "3", "rev-vdW-DF2": [1.39, 1.47, -1.6, 1.0, 2.8], "r²SCAN+rVV10": [1.67, 1.75, -4.6, -1.4, 0.7], "optB88-vdW": [1.33, 1.43, -1.2, 1.3, 3.1], "RPBE": [1.32, 1.55, -2.4, 0.3, 2.2], "bonds_at_the_saddle": "Cl–H 1.55 Å", "log10_prefactor": 13.9}, {"step": "HCl* → HCl(g)", "times": "3", "rev-vdW-DF2": [0.34, 0.34, 10.9, 11.4, 11.7], "r²SCAN+rVV10": [0.39, 0.39, 10.3, 10.9, 11.4], "optB88-vdW": [0.36, 0.36, 10.6, 11.2, 11.6], "RPBE": [0.0, 0.0, 13.0, 13.1, 13.1], "log10_prefactor": 14.4}, {"step": "Ir* → Ir(s)", "reaction_energy_eV": {"rev-vdW-DF2": -1.2, "r²SCAN+rVV10": -1.33, "optB88-vdW": -1.1, "RPBE": -1.08}}]}, {"dose": "H2", "sum": "3/2 H2(g) → 3 H*", "steps": [{"step": "H2(g) → H2*", "times": "3/2", "rev-vdW-DF2": [-0.06, 0.0, 5.8, 5.7, 5.7], "r²SCAN+rVV10": [-0.07, 0.0, 5.8, 5.7, 5.7], "optB88-vdW": [-0.07, 0.0, 5.8, 5.7, 5.7], "RPBE": [0.02, 0.02, 5.8, 5.7, 5.7]}, {"step": "H2* → 2 H*", "times": "3/2", "rev-vdW-DF2": [-0.66, 0.42, 6.4, 7.2, 7.7], "r²SCAN+rVV10": [-0.99, 0.4, 6.6, 7.3, 7.8], "optB88-vdW": [-0.51, 0.43, 6.4, 7.1, 7.7], "RPBE": [-0.48, 0.53, 5.3, 6.2, 6.9], "bonds_at_the_saddle": "H–H 0.79 Å", "log10_prefactor": 10.9}]}]}, "competing_reactions": {"fastest_steps_of_each_reactant_and_ligand": {"IrCl3*": [{"step": "IrCl3* → IrCl2* + Cl*", "values": "as above"}, {"step": "IrCl3* + Si* → IrCl2* + SiCl*", "rev-vdW-DF2": [-0.76, 0.33, 9.3, 9.9, 10.3], "r²SCAN+rVV10": [-0.81, 0.46, 8.0, 8.8, 9.4], "optB88-vdW": [-0.68, 0.26, 10.0, 10.5, 10.9], "RPBE": [-0.9, 0.1, 11.7, 11.9, 12.1], "bonds_at_the_saddle": "Ir–Cl 2.33 Å, Cl–Si 3.13 Å", "log10_prefactor": 12.8}, {"step": "IrCl3* + H* → IrCl2* + HCl*", "rev-vdW-DF2": [0.42, 1.06, 3.0, 4.9, 6.2], "r²SCAN+rVV10": [0.62, 1.25, 1.0, 3.2, 4.8], "optB88-vdW": [0.45, 1.06, 3.0, 4.9, 6.2], "RPBE": [0.3, 0.89, 4.8, 6.4, 7.4], "bonds_at_the_saddle": "Ir–Cl 3.68 Å, Cl–H 1.49 Å", "log10_prefactor": 14.2}, {"step": "IrCl3* → IrCl3(g)", "rev-vdW-DF2": [4.75, 4.75, -31.7, -23.1, -17.0], "r²SCAN+rVV10": [4.98, 4.98, -34.2, -25.1, -18.8], "optB88-vdW": [4.71, 4.71, -31.3, -22.7, -16.7], "RPBE": [3.36, 3.36, -16.8, -10.8, -6.6], "log10_prefactor": 18.7}], "Si2Cl6*": [{"step": "Si2Cl6* → Si2Cl6(g)", "rev-vdW-DF2": [0.56, 0.56, 11.6, 12.4, 13.0], "r²SCAN+rVV10": [0.66, 0.66, 10.5, 11.5, 12.2], "optB88-vdW": [0.72, 0.72, 9.9, 11.0, 11.8], "RPBE": [-0.4, 0.0, 13.0, 13.1, 13.1], "log10_prefactor": 17.3}, {"step": "Si2Cl6* → SiCl2SiCl3* + Cl*", "rev-vdW-DF2": [-1.86, 0.68, 5.2, 6.4, 7.3], "r²SCAN+rVV10": [-2.12, 0.74, 4.5, 5.9, 6.8], "optB88-vdW": [-1.63, 0.72, 4.8, 6.1, 7.0], "RPBE": [-1.2, 1.11, 0.7, 2.7, 4.1], "bonds_at_the_saddle": "Si–Cl 2.25 Å", "log10_prefactor": 12.4}, {"step": "Si2Cl6* → 2 SiCl3*", "note": "Its top isn't a converged saddle, but is held where a learned potential's was.", "rev-vdW-DF2": [-2.55, 4.4, 5.8, 6.8], "r²SCAN+rVV10": [-2.87, 0.82, 3.8, 5.3, 6.4], "optB88-vdW": [-2.31, 0.82, 3.8, 5.3, 6.4], "RPBE": [-1.76, 1.14, 0.4, 2.5, 4.0], "log10_prefactor": 12.6}], "H2*": [{"step": "H2* → H2(g)", "rev-vdW-DF2": [0.06, 0.06, 11.8, 11.7, 11.6], "r²SCAN+rVV10": [0.07, 0.07, 11.6, 11.6, 11.5], "optB88-vdW": [0.07, 0.07, 11.7, 11.6, 11.6], "RPBE": [-0.02, 0.0, 12.6, 12.4, 12.2], "log10_prefactor": 12.2}, {"step": "H2* → 2 H*", "values": "as above"}, {"step": "H2* + Cl* → HCl* + H*", "rev-vdW-DF2": [0.73, 0.94, 0.3, 1.9, 3.0], "r²SCAN+rVV10": [0.68, 0.92, 0.5, 2.1, 3.2], "optB88-vdW": [0.82, 1.02, -0.5, 1.2, 2.4], "RPBE": [0.84, 1.05, -0.8, 1.0, 2.2], "bonds_at_the_saddle": "H–H 1.14 Å, H–Cl 1.49 Å", "log10_prefactor": 10.2}]}, "the_precursor_alone": {"about": "One dose and purge of the precursor on the clean face at 400 °C, in rev-vdW-DF2's simulation.", "gases_given_off_less_taken_up_per_nm2": {"Cl2(g)": 6300, "[IrCl3]2(g)": -2000, "IrCl3(g)": -230, "SiCl4(g)": 4.7, "SiCl2(g)": 0.33, "Cl(g)": 0.045}, "left_on_each_nm2": {"Cl*": 9.1, "SiCl3*": 2.5}, "doubt": "For its gases to leave at 400 °C, the model's crowding has to weaken their binding: Cl2's by at least 2.2 eV. On a real face they may stay, or react in another way.", "one_of_its_routes": "[IrCl3]2(g) → 2 Ir(s) + 3 Cl2(g)", "steps": [{"step": "[IrCl3]2(g) → 2 IrCl3*", "values": "as above"}, {"step": "IrCl3* → IrCl2* + Cl*", "times": "2", "values": "as above"}, {"step": "IrCl2* → IrCl* + Cl*", "times": "2", "values": "as above"}, {"step": "IrCl* → Ir* + Cl*", "times": "2", "values": "as above"}, {"step": "2 Cl* → Cl2(g)", "times": "3", "note": "No minimum was found for Cl2*, whose pieces stand for it.", "rev-vdW-DF2": [4.46, 4.46, -31.6, -23.4, -17.8], "r²SCAN+rVV10": [4.99, 4.99, -37.2, -28.1, -21.7], "optB88-vdW": [4.48, 4.48, -31.8, -23.6, -17.9], "RPBE": [4.0, 4.0, -26.7, -19.4, -14.3], "log10_prefactor": 15.8}, {"step": "Ir* → Ir(s)", "times": "2", "values": "as above"}]}, "by_thermodynamics": {"about": "Each reactant's most favourable overall reaction by itself or with the film, whatever its rate, among the calculated solids and this network's gases, by rev-vdW-DF2's free energy at 300 °C.", "IrCl3": {"reaction": "13/4 IrSi(s) + [IrCl3]2(g) → 7/4 Ir3Si(s) + 3/2 SiCl4(g)", "electronic energy, and free energy at 200, 300 and 400 °C with each gas at 1 bar, in eV": {"rev-vdW-DF2": [-6.46, -6.62, -6.64, -6.67], "r²SCAN+rVV10": [-6.82, -6.98, -7.01, -7.03], "optB88-vdW": [-6.25, -6.4, -6.43, -6.46], "RPBE": [-6.01, -6.16, -6.19, -6.21]}, "agreement": "The functionals agree on the sign at 300 °C, where they differ by up to 0.82 eV, or 12% of its mean size."}, "Si2Cl6": {"reaction": "2 IrSi(s) + Si2Cl6(g) → 1/2 Ir4Si5(s) + 3/2 SiCl4(g)", "electronic energy, and free energy at 200, 300 and 400 °C with each gas at 1 bar, in eV": {"rev-vdW-DF2": [-0.34, -0.56, -0.59, -0.63], "r²SCAN+rVV10": [-0.44, -0.66, -0.7, -0.73], "optB88-vdW": [-0.28, -0.49, -0.53, -0.57], "RPBE": [-0.38, -0.59, -0.63, -0.67]}, "agreement": "The functionals agree on the sign at 300 °C, where they differ by up to 0.17 eV, or 28% of its mean size."}, "H2": "none"}, "decomposition_in_the_gas": {"method": "Single points in Gaussian bases in our DFT code, on PBE0-D3(BJ) structures, for the single steps that a search with the learned potential OrbMol-v2 found likeliest. Saddles have transition-state theory's rates, and bonds that break without one a ceiling, from rejoining at every collision. The rates are for 10 Pa of the vapour in 100 Pa of N2, and are forward ones alone, so less is lost where the products rejoin. Surfaces, chains and routes of several steps aren't counted, and can be far faster. Against 5 measured rates of silanes' and aluminium alkyls' eliminations at high pressure, the rates were off by a mean factor of 18.1 in ωB97M-V, 19.8 in PBE0-D3(BJ) and 86.0 in r²SCAN-D4. As free-energy barriers, in ωB97M-V, 8 differences between them of over 0.2 eV (0.68 on average) were 29% off, and 100% had the right sign. So ωB97M-V missed our pass mark (tenfold, with differences under 50% off and 85% right in sign). No transition metal's rate was checked, nor the slowing at low pressure. These rates aren't in the simulation.", "IrCl3": {"fastest_at_400_°C": "IrCl3 → IrCl2 + Cl", "doubts": ["These are the rates of the route through single IrCl3 alone, and neither the vapour's rate nor a ceiling on it: at 300 °C it's mostly oligomers, which may decompose far faster by themselves."], "log10 of the calculated channels' forward rate per second at 200, 300 and 400 °C": {"ωB97M-V": [-15.7, -9.8, -5.7], "PBE0-D3(BJ)": [-18.9, -12.3, -7.8], "r²SCAN-D4": [-21.4, -14.4, -9.6], "ωB97M(2)": [-20.6, -13.8, -9.1], "CCSD(T)": [-15.9, -9.9, -5.8]}, "notes_on_the_results": {"doubts": ["The splitting of Ir2Cl6 isn't counted as decomposition. In ωB97M-V, under 0.1% of the formula units in 10 Pa are single IrCl3 at 100 °C, and 43% at 400 °C. The total lacks their reactions with each other, and the oligomers' own channels."]}}, "Si2Cl6": {"fastest_at_400_°C": "Si2Cl6 → SiCl4 + SiCl2", "log10 of the calculated channels' forward rate per second at 200, 300 and 400 °C": {"ωB97M-V": [-7.2, -3.5, -1.0], "PBE0-D3(BJ)": [-7.7, -3.9, -1.3], "r²SCAN-D4": [-7.7, -4.0, -1.3], "ωB97M(2)": [-8.3, -4.4, -1.7], "CCSD(T)": [-8.8, -4.8, -2.1]}}, "H2": {"fastest_at_400_°C": "H2 → 2 H", "log10 of a ceiling on the calculated channels' forward rate per second at 200, 300 and 400 °C": {"ωB97M-V": [-39.8, -31.6, -25.8], "PBE0-D3(BJ)": [-38.0, -30.1, -24.5], "r²SCAN-D4": [-39.4, -31.3, -25.6], "ωB97M(2)": [-39.8, -31.6, -25.8], "CCSD(T)": [-40.2, -31.9, -26.1]}}}}, "simulated_growth": {"about": "Simulated every 25 °C. Growth is the metal's atoms a nm² in the last cycle, and counts from 0.15. It's unlimited, as in chemical vapour deposition, if it's over 30 or if a dose of the precursor by itself still deposits over a quarter as much after 200 to 1,900 s of it, on the shared steps, which lack any traps or routes that this cycle's add. That deposit may then still be changing, by tenfold or more. What one reactant deposits otherwise is named at about that share, and etching is a net loss of the metal. Such rates assume an endless supply of gas. Self-limited growth needn't be saturated, since the cycle may clear the residues that stop a reactant by itself. A window is where growth is self-limited, the metal's share of the deposit is within 9 at.% of the film's, the precursor doesn't go on depositing with its residues, and no foreign solid is named. One is named only if it's favoured at the end of every dose (in unlimited growth, of the precursor's), among the elements and the incomplete set of compounds, nearly all binary, that were calculated. The face also has to hold over one atom a nm² of each of its foreign elements, even if only in whole ligands, so a solid may be favoured within a window too. Of several, the one that gains most for each of its atoms is named, though another may be more stable. All four functionals put every checked deposition from a halide, a carbonyl or RuO4 too far uphill, by about half of its enthalpy's mean size, so a lack of growth, or etching, may be false even where they agree.", "doubt": "Any metal from the precursor by itself grows at this compound face's rates, though it would soon cover the face, so such growth may be false. In rev-vdW-DF2, if it is as volatile as IrI3, IrCl3's dose is over 10,000 times its vapour pressure at 50 to 600 °C, so it would probably just condense there. The model doesn't let it, so any growth there may be false. Near or below the simulated amounts of Cl*, DFT's layers rebuild the face or react, so their saturation is unsure, and a real face may go on reacting.", "rev-vdW-DF2": {"outcomes": {"50 °C": "no growth of IrSi", "75 to 175 °C": "self-limited growth, off the film's composition", "200 to 650 °C": "unlimited growth, off the film's composition"}, "°C": [100, 150, 200, 250, 300, 350, 400], "Ir in a cycle": [3.2, 4.8, 4.8, 22, 160, 920, 4200], "Si in a cycle": [0, 0, 0.19, 0.47, 0.83, 1.1, 1.2], "Ir from the precursor alone": [0, 0.066, 1.5, 20, 160, 920, 4200], "at_50_°C_where_the_cycles_give_no_growth": {"left_on_each_nm2": {"H*": 10, "Cl*": 10, "SiCl3*": 3.3}, "most_limiting_step": "Cl* + H* → HCl*, in the dose and purge of IrCl3. Its barrier on the bare face is 1.47 eV. Made ten times faster both ways, it raises the growth a few cycles later from 0.12 to 0.7, the most of 7 tried that pile up no residue. Over the last 20 of 200 more cycles the mean growth is 0.7 with that haste, and 0.12 without."}}, "r²SCAN+rVV10": {"outcomes": {"50 to 100 °C": "no growth of IrSi", "125 to 225 °C": "self-limited growth, off the film's composition", "250 to 650 °C": "unlimited growth, off the film's composition"}, "°C": [100, 150, 200, 250, 300, 350, 400], "Ir in a cycle": [0.075, 1.8, 4.8, 8.3, 37, 240, 1300], "Si in a cycle": [0, 0, 0, 0.22, 0.91, 1.3, 1.5], "Ir from the precursor alone": [0, 0.0057, 0.19, 3.3, 34, 240, 1300], "at_100_°C_where_the_cycles_give_no_growth": {"left_on_each_nm2": {"H*": 10, "Cl*": 10, "SiCl3*": 3.3}, "most_limiting_step": "Cl* + H* → HCl*, in the dose and purge of IrCl3. Its barrier on the bare face is 1.75 eV. Made ten times faster both ways, it raises the growth a few cycles later from 0.075 to 0.32, the most of 7 tried that pile up no residue. Over the last 20 of 200 more cycles the mean growth is 0.32 with that haste, and 0.075 without."}}, "optB88-vdW": {"outcomes": {"50 °C": "no growth of IrSi", "75 to 200 °C": "self-limited growth, off the film's composition", "225 to 650 °C": "unlimited growth, off the film's composition"}, "°C": [100, 150, 200, 250, 300, 350, 400], "Ir in a cycle": [2.3, 3.6, 3.4, 10, 70, 430, 2000], "Si in a cycle": [0, 0, 0.084, 0.7, 1.4, 1.8, 1.7], "Ir from the precursor alone": [0, 0.023, 0.52, 7.5, 67, 420, 2000], "at_50_°C_where_the_cycles_give_no_growth": {"left_on_each_nm2": {"H*": 10, "Cl*": 10, "SiCl3*": 3.3}, "most_limiting_step": "Cl* + H* → HCl*, in the dose and purge of IrCl3. Its barrier on the bare face is 1.43 eV. Made ten times faster both ways, it raises the growth a few cycles later from 0.065 to 0.37, the most of 7 tried that pile up no residue. Over the last 20 of 200 more cycles the mean growth is 0.37 with that haste, and 0.065 without."}}, "RPBE": {"outcomes": {"50 to 75 °C": "no growth of IrSi", "100 to 650 °C": "unlimited growth, off the film's composition"}, "°C": [100, 150, 200, 250, 300, 350, 400], "Ir in a cycle": [0.6, 12, 170, 1600, 9400, 38000, 84000], "Si in a cycle": [0, 0, 0, 0, 0, 0, 0], "Ir from the precursor alone": [0.39, 12, 170, 1600, 9400, 38000, 84000], "at_75_°C_where_the_cycles_give_no_growth": {"left_on_each_nm2": {"Cl*": 7.5, "SiCl3*": 3.3, "H*": 0.26}, "most_limiting_step": "H2* + Cl* → HCl* + H*, in the dose and purge of H2. Its barrier on the bare face is 1.05 eV. Made ten times faster both ways, it raises the growth a few cycles later from 0.13 to 0.53, the most of 10 tried that pile up no residue. Over the last 20 of 200 more cycles the mean growth is 0.53 with that haste, and 0.13 without."}}, "rev-vdW-DF2, if every adsorbate crowds every other": {"50 to 150 °C": "no growth of IrSi", "175 to 650 °C": "unlimited growth, off the film's composition"}, "rev-vdW-DF2, if a metal atom can join or leave the film with one halogen, as at a kink": {"50 °C": "no growth of IrSi", "75 to 175 °C": "self-limited growth, off the film's composition", "200 to 650 °C": "unlimited growth, off the film's composition"}}, "one_simulated_cycle": {"about": "Cycle 100 of rev-vdW-DF2's simulation at 125 °C, on each nm². Only the largest amounts are given.", "doses": [{"dose": "IrCl3", "gases_given_off_less_taken_up": {"HCl(g)": 10, "[IrCl3]2(g)": -2.1, "Cl2(g)": 0.0074}, "left_after_its_purge": {"Cl*": 10, "SiCl3*": 3.3}, "change_in_solids": {"Ir(s)": 4.3}}, {"dose": "Si2Cl6", "gases_given_off_less_taken_up": {}, "left_after_its_purge": {"Cl*": 10, "SiCl3*": 3.3}, "change_in_solids": {}}, {"dose": "H2", "gases_given_off_less_taken_up": {"H2(g)": -6.5, "HCl(g)": 2.8}, "left_after_its_purge": {"H*": 10, "Cl*": 7.6, "SiCl3*": 3.0, "SiCl2*": 0.28}, "change_in_solids": {}}]}, "simulated_window_up_to_400_°C": {"rev-vdW-DF2": "none", "r²SCAN+rVV10": "none", "optB88-vdW": "none", "RPBE": "none", "agreement": "No functional has one.", "rev-vdW-DF2, if every adsorbate crowds every other": "none", "rev-vdW-DF2, if a metal atom can join or leave the film with one halogen, as at a kink": "none", "self-limited growth, without the window's other conditions": {"rev-vdW-DF2": "75 to 175 °C", "r²SCAN+rVV10": "125 to 225 °C", "optB88-vdW": "75 to 200 °C", "RPBE": "none"}}}